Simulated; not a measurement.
{"formula": "RbI2", "space_group": "I4/mmm", "property": "Bader charges", "method": {"name": "r²SCAN+rVV10, with Bader's analysis of the density", "program": "our DFT code", "known_error": "In our tests on over 100 crystals, our DFT code's and VASP's mean charges of an element differed by 0.01 e in the median, and by about 0.3 e at most, in perchlorates, where our DFT code's match a calculation with all the electrons."}, "notes": ["Sites are numbered by element in the order of the structure's list, and are given only where an element's atoms differ by 0.05 e or more.", "A Bader charge is not an oxidation state: in a salt it's usually smaller, and in an alloy it also counts how the atoms share the space.", "Our own script averages the atoms' charges, and gives any maximum of the density on a bond between two like atoms of a non-metal or metalloid to those atoms.", "The values leave out spin–orbit coupling.", "The remaining notes are on the crystal's structure and ground state.", "The gap of a halide in r²SCAN+rVV10 is typically 25 to 35% too narrow, by our tests.", "With spin–orbit coupling a gap in r²SCAN+rVV10 is usually too narrow, so it needn't be nearer the real one than the gap without."], "structure": {"cell": {"a": 4.835, "c": 24.19}, "sites": [["Rb", "4e", 0, 0, 0.145], ["I", "4e", 0, 0, 0.3051], ["I", "4e", 0, 0, 0.4403]], "relaxed_in": "r²SCAN+rVV10", "starting_structure": "a calculated one, made by putting other elements into a structure from the Materials Project or the Crystallography Open Database and relaxing it with the learned potential PET-OMat"}, "values": {"mean_charges_e": {"Rb": 0.83, "I": -0.42}, "charges_of_unlike_sites_e": {"I1": -0.61, "I2": -0.23}, "mean_basin_volumes_Å3": {"Rb": 29.7, "I": 52.1}}, "ground_state": {"method": "r²SCAN+rVV10", "program": "our DFT code", "energy_above_hull_meV_per_atom": 35, "magnetic_order": "none"}, "notes_on_the_results": {"notes": ["The basins leave out 5% of the cell, where the density is under 0.001 electrons per bohr³."]}, "run_times": {"this_property": ["Our DFT code, r²SCAN+rVV10 single point with Bader charges (6 atoms, 128 k-points): 24 s on 4 vCPUs (Intel Xeon)."]}}